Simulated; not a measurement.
{"formula": "InGa7O12", "space_group": "P-1", "property": "point defect", "of": {"defect": "Si on Ga's site", "site": ["Ga", "2i", 0.4175, 0.4071, 0.7948]}, "method": {"name": "HSE06 supercell at one k-point, with the atoms held where r²SCAN left them after a search in PBEsol, and corrected for its size", "program": "VASP 6.6.1, with our DFT code for the band gap and the permittivities, and pydefect 0.10.1 for the correction", "known_error": "Twenty donors' levels were 0.13 eV from measured ones on average, but the eight deeper than 0.1 eV were 0.3 off and the worst 1.2."}, "notes": ["Charges from +1 to −1 were calculated, in a supercell of 120 atoms whose images lie 9.9 Å apart. There, at one mean-value k-point, away from Γ, VASP relaxed eleven defect structures with PBEsol, and then, with r²SCAN, the best at each charge that the defect held. A relaxation stops, often at its first step in the second functional, once it is predicted to gain under 4 meV more in the first or 8 meV in the second, and that gain is counted. One that runs out of steps may have up to 50 meV left. The size correction (after Kumagai and Oba) uses a static permittivity of 9.9 to 12.3 by axis. Of three sites it is on the one that is lowest at a charge of +1, by 0.02 and 0.63 eV in PBEsol. Its other charges were started only there, and on another site its levels may differ. Of the seven sites that Ga has, only three were calculated.", "Only the nearest neighbours are listed, so longer bonds may be left out.", "The remaining notes are on the crystal's structure and ground state.", "The gap in r²SCAN is typically 20 to 30% too narrow, by our tests."], "caution": "Some of these results are doubtful; see the notes after them.", "values": {"host_band_gap_eV": 3.94, "stable_charges": [1, 0], "transition_levels": [{"charges": "+1/0", "above_valence_band_eV": 3.91, "below_conduction_band_eV": 0.03, "kind": "shallow donor"}]}, "structure": {"cell": {"a": 7.648, "b": 7.747, "c": 8.508, "alpha": 72.23, "beta": 75.52, "gamma": 67.08}, "sites": [["In", "2i", 0.0227, 0.2895, 0.2882], ["Ga", "2i", 0.0923, 0.0959, 0.7071], ["Ga", "2i", 0.1645, 0.6662, 0.0469], ["Ga", "2i", 0.2274, 0.4593, 0.4589], ["Ga", "2i", 0.2801, 0.0402, 0.0355], ["Ga", "2i", 0.3498, 0.8414, 0.4509], ["Ga", "2i", 0.4175, 0.4071, 0.7948], ["Ga", "2i", 0.4774, 0.2107, 0.2099], ["O", "2i", 0.0352, 0.3173, 0.536], ["O", "2i", 0.0561, 0.2724, 0.0384], ["O", "2i", 0.1259, 0.8711, 0.1334], ["O", "2i", 0.1369, 0.8988, 0.6093], ["O", "2i", 0.2163, 0.4606, 0.6877], ["O", "2i", 0.2259, 0.4456, 0.2201], ["O", "2i", 0.3023, 0.0197, 0.8104], ["O", "2i", 0.3021, 0.0537, 0.2687], ["O", "2i", 0.3708, 0.6182, 0.8786], ["O", "2i", 0.3724, 0.6361, 0.3702], ["O", "2i", 0.4452, 0.2248, 0.4411], ["O", "2i", 0.4649, 0.1912, 0.973]], "relaxed_in": "r²SCAN", "starting_structure": "an ordered model of a disordered alloy, made by putting other elements into a structure from the Materials Project or the Crystallography Open Database and relaxing it with the learned potential PET-OMat"}, "ground_state": {"method": "r²SCAN", "program": "our DFT code", "energy_above_hull_meV_per_atom": 7, "magnetic_order": "none"}, "notes_on_the_results": {"notes": ["VASP then ran HSE06 on two of the defect's structures and on the perfect cell, with the atoms held. Those are the states that were stable in r²SCAN or might become so, and the hybrid hasn't tested any other charge. The valence-band top is the perfect cell's highest level, moved by r²SCAN's step from its k-point to the true top, and the gap of 3.9 eV is HSE06's by our DFT code.", "As the Fermi level rises through the gap, the defect's charge goes from +1 to 0. (+1/0) is shallow: no deeper state of its electron was found, and a hydrogen-like model with a calculated band mass of 0.26 free-electron masses binds it by roughly 0.03 eV. No negative state was found to be stable in the gap.", "Counting from the valence-band top, the study from r²SCAN's energies, in the same gap, has (+1/0) shallow, about 0.03 eV from the conduction-band bottom by a hydrogen-like model.", "At a charge of +1, it has 4 O at 1.66 Å, where Ga had 4 O at 1.83 to 1.87 Å.", "In HSE06 some of the charge is in a band at a charge of 0, so that state is left out.", "At a charge of −1 the extra electrons spread widely from each of the search's usual starting structures that settled in PBEsol, whose conduction band lies too low. So four distorted starting structures were relaxed again at a k-point where that band lies 1.12 eV higher. The lowest structure that kept those electrons localised was relaxed in r²SCAN at the usual k-point, and kept them there too.", "These further numbers aren't settled. A state at a charge of 0 isn't counted, since some of the charge is in a band. If it is counted, then by HSE06's own states, at +1 and 0, (+1/0) lies 0.42 eV inside the conduction band. The energy of so spread an electron depends on the cell. At its one k-point, the perfect crystal's lowest empty level lies 0.67 eV above the conduction-band bottom, and the electron gains up to 0.10 eV by exchange with itself.", "A shallow level's depth isn't the hybrid's own, since the model takes its mass and permittivity from the study in r²SCAN. HSE06 often makes so wide a gap too narrow, by a few tenths of an eV or, in the widest, by over 2 eV, so levels may lie further from one edge or both than is given, and one just inside the true gap may be missed."]}, "run_times": {"this_property": ["Our DFT code, r²SCAN single point (40 atoms, 3×3×3 k-mesh): 18 s on 4 vCPUs (Intel Xeon 6975P-C).", "Our DFT code, HSE06 single point (40 atoms, 3×3×3 k-mesh): 2.3 min on 32 vCPUs (AMD EPYC).", "Our DFT code, r²SCAN single point with band energies (40 atoms, 48 k-points, bands at 4 k-points): 41 s on 4 vCPUs (Intel Xeon 6975P-C).", "Our DFT code, r²SCAN DFPT Γ-point phonons, permittivity and Born charges with their ground state (40 atoms, 48 k-points, further k-points of its own for the field's response): 7.9 min on 16 vCPUs (AMD EPYC).", "pydefect, finite-size charge corrections, 12 runs: 2 s each on 4 vCPUs, summing to 24 s.", "Its runs, timed or not, include those on the perfect crystal, and the semilocal search for the defect's structures."]}}